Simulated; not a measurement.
{"formula": "Ga2TeS2", "space_group": "I4_1md", "property": "point defect", "of": {"defect": "S vacancy"}, "method": {"name": "r²SCAN+rVV10 supercell at one k-point, searched from several starting structures in PBEsol, corrected for its size, and set against HSE06's band edges", "program": "VASP 6.6.1, with our DFT code for the band edges and the permittivity, and pydefect 0.10.1 for the correction", "known_error": "Seven anion vacancies' levels were 0.6 eV from measured ones on average; formation energies were 0.5 eV off for Schottky and Frenkel pairs, nearly all in halides, and a like calculation of neutral oxygen vacancies was 0.8 eV off."}, "notes": ["Charges from +2 to −4 were calculated, in a supercell of 50 atoms whose images lie 10.1 Å apart. There, at one mean-value k-point, away from Γ, VASP relaxed 19 defect structures with PBEsol, and then, with r²SCAN+rVV10, the best at each charge that the defect held. A relaxation stops, often at its first step in the second functional, once it is predicted to gain under 4 meV more in the first or 8 meV in the second, and that gain is counted. One that runs out of steps may have up to 50 meV left. The size correction (after Kumagai and Oba) uses a static permittivity of 7.4 to 9.1 by axis.", "The remaining notes are on the crystal's structure and ground state.", "The gap in r²SCAN+rVV10 is typically 20 to 30% too narrow, by our tests.", "With spin–orbit coupling a gap in r²SCAN+rVV10 is usually too narrow, so it needn't be nearer the real one than the gap without."], "values": {"host_band_gap_eV": 3.02, "stable_charges": [2, 0, -1, -2], "transition_levels": [{"charges": "+2/0", "above_valence_band_eV": 0.44, "below_conduction_band_eV": 2.57}, {"charges": "0/-1", "above_valence_band_eV": 1.96, "below_conduction_band_eV": 1.06}, {"charges": "-1/-2", "above_valence_band_eV": 2.13, "below_conduction_band_eV": 0.88}], "formation_energy_with_fermi_level_at_valence_band_top_eV": {"+2": 0.74, "0": 1.63, "-1": 3.59, "-2": 5.72, "-3": 9.12, "-4": 12.29}, "formation_energy_with_fermi_level_in_mid_gap_eV": 1.63, "growth_for_these_energies": {"favours_the_defect": "most", "chemical_potentials_from_elements_at_0_K_eV": {"S": -1.07}, "in_equilibrium_with": ["solid GaS from the Materials Project", "solid GaTe from the Materials Project"]}, "opposite_growth": {"chemical_potentials_from_elements_at_0_K_eV": {"S": -0.63}, "in_equilibrium_with": ["elemental Te", "solid Ga₂S₃ from the Materials Project"], "adds_to_formation_energy_eV": 0.44}, "unpaired_electrons": {"+2": 0, "0": 0, "-1": 1, "-2": 0}, "capture_of_a_carrier": {"charge_before": -1, "captures": "hole", "zero_phonon_line_eV": 1.96, "relaxation_energy_eV": 0.64, "mean_phonon_energy_meV": 17, "huang_rhys_factor": 38.3, "classical_barrier_to_nonradiative_capture_eV": 0.67, "emission_peak_if_radiative_eV": 1.31, "emission_width_at_300_K_eV": 0.44}}, "structure": {"cell": {"a": 7.079, "c": 10.117}, "sites": [["Ga", "8b", 0, 0.2222, 0], ["Te", "4a", 0, 0, 0.5883], ["S", "8b", 0, 0.2579, 0.2248]], "relaxed_in": "r²SCAN+rVV10", "starting_structure": "a calculated one from the Materials Project"}, "ground_state": {"method": "r²SCAN+rVV10", "program": "our DFT code", "energy_above_hull_meV_per_atom": 0, "magnetic_order": "none"}, "notes_on_the_results": {"notes": ["Aligned by the mean electrostatic potential, HSE06's valence-band top lies 0.30 eV below r²SCAN+rVV10's, and its conduction-band bottom 0.28 eV above r²SCAN+rVV10's, whose gap is 2.43 eV with the supercell's settings. These values leave out spin–orbit coupling, which narrows the ground state's gap by 0.12 eV. Unless it is said below, a deep level stays put while those edges move, so its depth changes by that edge's shift.", "The level (+2/0) takes more than one electron at once (negative U), and there the charge +1 lies 1.06 eV higher.", "At a charge of +2, its 3 nearest Ga (at first 2.29 to 2.34 Å away) move by 0.6 to 0.9 Å outwards. At a charge of 0, its 3 nearest Ga (at first 2.29 to 2.34 Å away) move by up to 0.7 Å outwards and 0.5 Å inwards. At a charge of −1, with one unpaired electron and 77% of the atoms' spin on two Ga and two Te, its 3 nearest Ga (at first 2.29 to 2.34 Å away) move by 0.2 to 0.6 Å inwards. At a charge of −2, its 3 nearest Ga (at first 2.29 to 2.34 Å away) move by 0.3 to 0.7 Å inwards.", "At a charge of −4 it or the atoms near it can rearrange, but the best such structure that was found misses being stable by 0.54 eV where it comes nearest: one Te atom nearby moves 1.0 Å towards the site, and then has 3 Ga at 2.53 to 2.97 Å.", "At a charge of −1 the defect can capture a hole from the valence-band top, which frees 1.96 eV. The atoms then move, by 11.2 amu^½ Å in mass-weighted distance, and give 0.64 eV to phonons, so the emission peaks at 1.31 eV. Of that relaxation, 0.08 eV is the correction for the cell's size, mostly for the ions' polarisation beyond it. The motion and its forces are only those within the cell. By the forces that set off that motion, the phonons' mean energy is 17 meV, and so the Huang–Rhys factor is 38. That makes the band 0.24 eV wide at half its height in the cold, and 0.44 eV at 300 K. The two states' parabolas cross 0.67 eV up, which is the classical barrier to capture without light. Any error in HSE06's gap passes into these energies. Stiff modes rule the phonons' mean energy, so the Huang–Rhys factor is a lower bound. In our tests in GaN, this method's emission peaks were 0.15 to 0.9 eV too low.", "With the Fermi level at the valence-band top, the formation energy is 2.24 eV at a charge of +1. By these runs that charge is never stable.", "With the Fermi level less than 0.16 eV below the conduction-band bottom its energy is below zero, so it would form until it had pushed the Fermi level back.", "The size correction reaches 3.2 eV, so the energy at a charge of −3 and −4 is less sure. The charge −1 is stable by only 0.09 eV, which is within this method's error, so it may not be stable at all. Only the nearest neighbours are listed, so longer bonds may be left out. HSE06 often makes so wide a gap too narrow, by a few tenths of an eV or, in the widest, by over 2 eV, so levels may lie further from one edge or both than is given, and one just inside the true gap may be missed. The edges' error also passes into the formation energies of charged states, and of those with a shallow or localised carrier."]}, "run_times": {"this_property": ["Our DFT code, r²SCAN single point, 2 runs (10 atoms): 7 s (75 k-points) and 13 s (144 k-points) on 4 vCPUs.", "Our DFT code, r²SCAN single point with band energies, 3 runs (10 atoms, 75 k-points): from 12 s (bands at 4 k-points) to 16 s (bands at 43 k-points) on 4 vCPUs, summing to 42 s.", "Our DFT code, HSE06 single point with band energies (10 atoms, 75 k-points, bands at 2 k-points): 81 s on 16 vCPUs (AMD EPYC).", "Our DFT code, r²SCAN DFPT Γ-point phonons, permittivity and Born charges with their ground state (10 atoms, 75 k-points, further k-points of its own for the field's response): 33 s on 16 vCPUs (AMD EPYC).", "pydefect, finite-size charge corrections, 23 runs: 2 to 5 s each on 4 vCPUs (AMD EPYC), summing to 72 s.", "Its runs, timed or not, include those on the perfect crystal, and any on an element, but not those behind its hull of competing phases."]}}